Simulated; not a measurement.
{"formula": "CrSb2", "space_group": "Pnnm", "property": "each d shell's own U and V, and the gap and moments with them", "method": {"name": "linear response for U and V, starting from the crystal as relaxed in r²SCAN", "program": "dft", "settings": {"element": "Cr"}, "run_in": "PBEsol+U+V", "in_general": "U, the repulsion within a d shell, and V, that with the ligands' p shells, come from their occupations' response to shifted levels, self-consistently in PBEsol, on the ground state's structure and magnetic order. A U belongs to its functional and orbitals, here the 2+ ions'. Gaps missed measured ones by 0.7 eV on average. A 3d oxide's valence top can be falsely O p, as in LiCoO₂. The DFT code calculates the states, their responses and each U and V. Our own scripts take means, gaps and orbitals' shares from its outputs, and the middle of any V that it gives only as a range."}, "caution": "Some of these results are doubtful; see the notes after them.", "structure": {"cell": {"a": 6.085, "b": 6.952, "c": 3.323}, "sites": [["Cr", "2a", 0, 0, 0], ["Sb", "4g", 0.1767, 0.3648, 0]], "relaxed_in": "r²SCAN", "starting_structure": "a measured one from the Crystallography Open Database"}, "values": {"mean_U_by_linear_response_in_eV": null, "mean_V_to_the_ligands_by_linear_response_in_eV": null, "band_gap_by_PBEsol+U+V_in_eV": null, "largest_moment_of_an_atom_by_PBEsol+U+V_in_μB": null, "d_share_of_the_valence-band_top_by_PBEsol+U+V_in_%": null}, "notes_on_the_results": {"notes": ["Linear response in the DFT code, in PBEsol, gives this crystal no U. With a first guess of U, 6.3 eV on Cr, the lowest state that was found in this cell has moments, and a gap of under 0.3 eV or none. In our tests the response of a magnetic metal seldom gave a sound U."], "on_the_method": {"caveats": ["In our tests the response of a magnetic metal seldom gave a sound U."]}}, "run_times": {"this_calculation": ["PBEsol+U+V ground-state search (12 atoms, 24 k-points, spin-polarised): 10 s on 32 vCPUs (AMD EPYC)."]}}